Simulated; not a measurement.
{"title": "The residual resistivity of Mo (bcc) with Ta on sites of Mo, 12.0 for each 100 of all its sites", "composition, at.%": {"Mo": 88.0, "Ta": 12.0}, "the perfect crystal": "Mo (bcc), Im-3m (229)", "series": ["The residual resistivity of Mo (bcc) with Ta on sites of Mo", "The residual resistivity of Mo (bcc) with defects, about 12 for each 100 of all the crystal's sites", "The residual resistivity of metals with Ta on sites of the host, about 12 for each 100 of all the crystal's sites"], "method": "The Kubo–Greenwood formula, summed by our own script on the levels and velocities of plane-wave PAW DFT in VASP 6.6.1, in r²SCAN, PBEsol and LDA, all on structures that PBEsol relaxed at 400 eV on 2×2×2 k-points. Each method has one self-consistent run on each cell, on 8 other inequivalent k-points, at 400 eV, with a Gaussian smearing of 0.1 eV and the PBE PAW datasets Mo and Ta. The runs have no spin, and no moments were tried. A periodic cell conducts perfectly by itself, so each one's conductivity, as a mean over directions, was summed with an added scattering rate η of 0.1 to 0.5 eV (a Lorentzian's half width), and fitted to 1/(ρ + aη) + cη. The result is the cells' mean ρ, and the extrapolation is our own. The atoms are at rest, so it leaves out phonons, as well as grain boundaries, surfaces, spin–orbit coupling and localisation beyond the cell.", "structures found by": "Three supercells of different shapes each had 200 Mo sites. In each, 24 random Mo atoms were replaced by Ta. Each cell was shaken and relaxed on the learned potential PET-MAD, and PBEsol then relaxed its atoms and its cell. The disorder is frozen in, and wasn't annealed. We didn't calculate whether the crystal would hold so much, or would hold it in this form, so a real film may instead have other defects, clusters or a second phase.", "our tests": "We compared about 680 of our results with about 3 defects for each 100 sites, in PBEsol, with the dilute limit by another method and program, which they needn't match exactly. In hosts with ample carriers, about 530 defects with no spin gave a median of 0.99 times that limit, with four fifths between 0.78 and 1.22 times, and all between 0.3 and 2.5. Another 70 weak scatterers, whose limit is under 5 µΩ·cm, gave 0.8 to 2.3 times, and 34 that were run with spin 0.2 to 1.9. In semimetals and other hosts with few carriers, 46 gave 0.1 to 3.3 times. That leaves out the cases that we call unresolved and ten whose guests lay in another place, and no larger amount was compared. The functionals share these errors, so their spread is no bound on them.", "lab check": "This method narrowly passed its lab check on crystals. r²SCAN (or PBEsol, for three with moments) was off by a factor of 1.32 on average, where our limit for passing is 1.35, against the measured residual resistivities of 21 crystals with 2 to 26% of vacancies or solutes. It gave 0.6 to 1.3 times the measured value, but 3.5 times for one nitride whose perfect crystal is unstable. It put in the right order all ten pairs that differ only in amount, and whose measured values differ by over 20%. None had interstitials or exchanged atoms, and none was of NiAl, TiN, Ru, Mo, Rh or Ir.", "doubts": ["Spin–orbit coupling, which these values lack, raised the resistivity of a lone defect of their sort by 25% in our other runs.", "Some of these results are doubtful; see the notes after them."], "results": {"r²SCAN": {"the residual resistivity, in µΩ·cm": 4.4, "the same from each cell alone, µΩ·cm": [5.2, 3.8, 4.3], "the same from η of 0.2 to 0.6 eV, µΩ·cm": 5.4, "the same for the perfect crystal, which should give zero, µΩ·cm": 0.1, "states at the Fermi level, per eV and atom": 0.46, "the perfect crystal's states there": 0.52}, "PBEsol": {"the residual resistivity, in µΩ·cm": 4.2, "the same from each cell alone, µΩ·cm": [4.9, 3.5, 4.1], "the same from η of 0.2 to 0.6 eV, µΩ·cm": 5.1, "the same for the perfect crystal, which should give zero, µΩ·cm": 0.1, "states at the Fermi level, per eV and atom": 0.5, "the perfect crystal's states there": 0.57}, "LDA": {"the residual resistivity, in µΩ·cm": 4.0, "the same from each cell alone, µΩ·cm": [4.5, 3.4, 3.9], "the same from η of 0.2 to 0.6 eV, µΩ·cm": 4.8, "the same for the perfect crystal, which should give zero, µΩ·cm": 0.1, "states at the Fermi level, per eV and atom": 0.51, "the perfect crystal's states there": 0.57}}, "the methods' range, as % of their mean": 10, "the resistivity over the number of defects for each 100 of all the sites, µΩ·cm": {"r²SCAN": 0.37, "PBEsol": 0.35, "LDA": 0.33}, "each element's rough share of the states at the Fermi level within the atoms' spheres, in r²SCAN, %": {"Mo": 89, "Ta": 11}, "the relaxed cells, in PBEsol": {"density, g/cm³": 11.4, "the perfect crystal's density, g/cm³": 10.5, "swelling over the perfect crystal with as many sites, % by volume (unsure by 0.5 points or more)": 1.5, "the largest principal strain of any cell against the perfect crystal, at equal volumes, % (unsure by up to 2 points)": 0.1, "rms move of the atoms from their sites, Å": 0.02, "shortest and typical distance from an atom of the first element to the nearest of the second, Å": {"Ta–Ta": [2.74, 2.95], "Ta–Mo": [2.68, 2.71], "Mo–Mo": [2.66, 2.69]}}, "the first cell": {"vectors, Å": [[-3.129, -6.274, -12.546], [3.138, -12.545, 6.27], [-14.135, -1.564, 4.717]], "atoms, Å": [["Mo", -9.4, -18.82, -3.12], ["Mo", -7.8, -17.26, -4.69], ["Mo", -6.28, -15.69, -6.26], ["Mo", -6.27, -18.82, -3.14], ["Mo", -4.68, -17.25, -4.7], ["Mo", -3.15, -15.7, -6.25], ["Mo", -1.56, -17.26, -4.69], ["Mo", -14.13, -14.11, -4.68], ["Mo", -14.14, -17.24, -1.55], ["Mo", -12.55, -15.68, -3.13], ["Mo", -10.99, -14.09, -4.68], ["Mo", -9.42, -12.54, -6.26], ["Mo", -7.81, -10.97, -7.84], ["Mo", -6.27, -9.4, -9.4], ["Mo", -4.71, -7.84, -10.98], ["Mo", -10.96, -17.24, -1.54], ["Mo", -7.82, -14.09, -4.69], ["Mo", -6.28, -12.53, -6.25], ["Mo", -4.7, -10.97, -7.84], ["Mo", -3.15, -9.42, -9.42], ["Mo", -7.82, -17.25, -1.55], ["Mo", -6.27, -15.68, -3.13], ["Mo", -4.7, -14.11, -4.7], ["Mo", -3.14, -12.53, -6.25], ["Mo", -1.56, -10.97, -7.85], ["Mo", -4.7, -17.24, -1.57], ["Mo", -3.14, -15.69, -3.13], ["Mo", -1.58, -14.13, -4.7], ["Mo", -0.01, -15.68, -3.12], ["Mo", -15.69, -9.41, -6.27], ["Mo", -14.1, -7.85, -7.83], ["Mo", -14.14, -10.97, -4.7], ["Mo", -12.54, -9.41, -6.27], ["Mo", -10.98, -7.81, -7.84], ["Mo", -12.54, -12.53, -3.15], ["Mo", -10.98, -10.96, -4.67], ["Mo", -7.83, -7.82, -7.85], ["Mo", -6.29, -6.27, -9.4], ["Mo", -12.53, -15.69, 0.02], ["Mo", -10.98, -14.09, -1.55], ["Mo", -9.41, -12.54, -3.11], ["Mo", -7.83, -10.98, -4.69], ["Mo", -6.28, -9.4, -6.27], ["Mo", -4.71, -7.84, -7.85], ["Mo", -3.17, -6.28, -9.41], ["Mo", -10.98, -17.23, 1.59], ["Mo", -9.4, -15.68, 0.01], ["Mo", -7.83, -14.1, -1.55], ["Mo", -6.28, -12.54, -3.13], ["Mo", -4.7, -10.98, -4.7], ["Mo", -3.16, -9.42, -6.27], ["Mo", -7.86, -17.25, 1.57], ["Mo", -6.27, -15.68, 0.0], ["Mo", -4.71, -14.12, -1.58], ["Mo", -3.15, -12.54, -3.13], ["Mo", -1.59, -10.96, -4.7], ["Mo", -3.14, -15.69, -0.01], ["Mo", -1.59, -14.14, -1.57], ["Mo", -0.01, -15.68, 0.0], ["Mo", -14.11, -7.83, -4.7], ["Mo", -12.55, -6.27, -6.26], ["Mo", -14.13, -10.98, -1.56], ["Mo", -12.55, -9.4, -3.13], ["Mo", -10.99, -7.82, -4.7], ["Mo", -9.42, -6.27, -6.27], ["Mo", -12.53, -12.53, 0.0], ["Mo", -10.96, -10.98, -1.56], ["Mo", -9.41, -9.4, -3.14], ["Mo", -7.84, -7.83, -4.69], ["Mo", -6.29, -6.27, -6.28], ["Mo", -4.71, -4.71, -7.84], ["Mo", -12.53, -15.7, 3.16], ["Mo", -10.98, -14.12, 1.57], ["Mo", -9.41, -12.54, 0.01], ["Mo", -7.84, -10.97, -1.56], ["Mo", -6.28, -9.41, -3.13], ["Mo", -4.72, -7.85, -4.72], ["Mo", -3.16, -6.26, -6.26], ["Mo", -9.41, -15.68, 3.14], ["Mo", -7.86, -14.1, 1.56], ["Mo", -6.29, -12.54, -0.01], ["Mo", -4.71, -10.99, -1.57], ["Mo", -3.15, -9.41, -3.14], ["Mo", -1.56, -7.85, -4.71], ["Mo", -4.71, -14.11, 1.54], ["Mo", -3.15, -12.55, 0.01], ["Mo", -1.6, -10.97, -1.57], ["Mo", -0.02, -9.42, -3.13], ["Mo", -1.57, -14.14, 1.57], ["Mo", 1.59, -14.12, 1.58], ["Mo", -15.71, -6.27, -3.14], ["Mo", -12.54, -6.25, -3.14], ["Mo", -10.97, -7.83, -1.58], ["Mo", -9.42, -6.27, -3.13], ["Mo", -7.84, -4.71, -4.71], ["Mo", -12.55, -12.54, 3.14], ["Mo", -10.96, -11.0, 1.58], ["Mo", -9.4, -9.41, -0.01], ["Mo", -7.85, -7.85, -1.57], ["Mo", -6.29, -6.27, -3.14], ["Mo", -4.72, -4.7, -4.72], ["Mo", -11.0, -14.12, 4.7], ["Mo", -9.4, -12.56, 3.13], ["Mo", -7.84, -10.98, 1.56], ["Mo", -6.28, -9.41, 0.0], ["Mo", -4.73, -7.86, -1.57], ["Mo", -1.57, -4.68, -4.71], ["Mo", -9.42, -15.69, 6.27], ["Mo", -7.87, -14.12, 4.71], ["Mo", -6.28, -12.54, 3.13], ["Mo", -4.72, -10.97, 1.55], ["Mo", -3.15, -9.41, -0.01], ["Mo", -1.56, -7.85, -1.56], ["Mo", -4.69, -14.13, 4.72], ["Mo", -1.57, -10.96, 1.57], ["Mo", -0.01, -9.42, 0.01], ["Mo", -1.55, -14.12, 4.72], ["Mo", -0.01, -12.54, 3.13], ["Mo", 1.57, -10.98, 1.59], ["Mo", -14.14, -4.69, -1.55], ["Mo", -14.16, -7.82, 1.58], ["Mo", -12.55, -6.25, 0.01], ["Mo", -11.0, -4.71, -1.56], ["Mo", -10.98, -7.82, 1.56], ["Mo", -9.42, -6.27, 0.0], ["Mo", -7.85, -4.73, -1.57], ["Mo", -6.29, -3.13, -3.13], ["Mo", -9.41, -9.41, 3.13], ["Mo", -7.84, -7.86, 1.54], ["Mo", -6.29, -6.27, -0.01], ["Mo", -4.73, -4.69, -1.57], ["Mo", -3.15, -3.15, -3.15], ["Mo", -10.99, -14.12, 7.83], ["Mo", -9.41, -12.56, 6.29], ["Mo", -7.87, -10.99, 4.68], ["Mo", -6.28, -9.41, 3.13], ["Mo", -4.71, -7.86, 1.57], ["Mo", -1.55, -4.68, -1.57], ["Mo", -7.85, -14.14, 7.85], ["Mo", -4.7, -10.97, 4.69], ["Mo", -3.15, -9.42, 3.13], ["Mo", -1.56, -7.84, 1.58], ["Mo", -0.02, -6.26, 0.01], ["Mo", -3.14, -12.55, 6.28], ["Mo", -1.56, -10.97, 4.72], ["Mo", -0.01, -9.42, 3.12], ["Mo", -0.02, -12.54, 6.29], ["Mo", 1.58, -10.98, 4.71], ["Mo", -14.12, -4.7, 1.57], ["Mo", -12.55, -6.26, 3.15], ["Mo", -11.0, -4.69, 1.56], ["Mo", -9.42, -3.13, 0.01], ["Mo", -12.57, -9.4, 6.28], ["Mo", -11.01, -7.85, 4.73], ["Mo", -7.85, -4.69, 1.54], ["Mo", -6.28, -3.14, 0.01], ["Mo", -11.01, -10.98, 7.83], ["Mo", -9.41, -9.4, 6.29], ["Mo", -7.84, -7.86, 4.71], ["Mo", -4.71, -4.68, 1.57], ["Mo", -3.16, -3.14, 0.02], ["Mo", -7.87, -10.98, 7.85], ["Mo", -4.68, -7.83, 4.71], ["Mo", -3.16, -6.26, 3.13], ["Mo", -1.55, -4.69, 1.58], ["Mo", 0.0, -3.15, 0.01], ["Mo", -0.01, -6.25, 3.12], ["Mo", -12.56, -3.13, 3.14], ["Mo", -12.57, -6.26, 6.28], ["Mo", -11.03, -4.68, 4.71], ["Mo", -9.42, -3.13, 3.14], ["Mo", -7.83, -1.58, 1.59], ["Mo", -7.86, -4.67, 4.71], ["Mo", -6.28, -3.13, 3.14], ["Mo", -4.71, -1.56, 1.58], ["Mo", -0.01, -0.02, 0.01], ["Ta", -1.58, -14.13, -7.86], ["Ta", -12.57, -12.54, -6.26], ["Ta", -12.56, -18.82, 0.0], ["Ta", -9.4, -15.67, -3.13], ["Ta", -14.11, -14.09, -1.53], ["Ta", -9.41, -9.4, -6.27], ["Ta", -1.58, -7.86, -7.86], ["Ta", 0.0, -12.55, -3.13], ["Ta", -6.28, -15.69, 3.14], ["Ta", -0.01, -12.55, -0.01], ["Ta", -14.13, -7.79, -1.56], ["Ta", -12.53, -9.41, 0.02], ["Ta", -3.15, -6.28, -3.13], ["Ta", -3.14, -12.55, 3.14], ["Ta", -12.57, -9.38, 3.13], ["Ta", -10.98, -11.0, 4.72], ["Ta", -3.15, -6.27, 0.0], ["Ta", -6.28, -12.55, 6.28], ["Ta", -9.42, -6.27, 3.15], ["Ta", -6.29, -6.27, 3.13], ["Ta", -1.57, -1.57, -1.57], ["Ta", -9.42, -12.55, 9.42], ["Ta", -6.28, -9.42, 6.28], ["Ta", -1.57, -7.83, 4.71]]}, "notes_on_the_results": {"doubts": ["In r²SCAN, PBEsol and LDA a higher range of η moves the value by over 20%."]}, "run_times": ["relaxations with the learned potential PET-MAD, and not DFT, 4 runs (200 atoms): 15 to 41 s each on 4 vCPUs (AMD EPYC, Intel Xeon).", "PBEsol relaxation, in VASP, 8 runs (200 atoms): 279 to 1,680 s each on 32 vCPUs (AMD EPYC, Intel Xeon).", "r²SCAN single point with optical matrix elements, in VASP, 6 runs (200 atoms): 2,181 to 3,377 s each on 32 vCPUs (AMD EPYC, Intel Xeon).", "PBEsol single point with optical matrix elements, in VASP, 6 runs (200 atoms): 1,168 to 2,283 s each on 32 vCPUs (AMD EPYC, Intel Xeon).", "LDA single point with optical matrix elements, in VASP, 6 runs (200 atoms): 1,130 to 4,104 s each on 32 vCPUs (AMD EPYC, Intel Xeon)."]}